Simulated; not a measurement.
{"formula": "YFeNi4", "space_group": "Cmmm", "property": "relaxed structure and formation energy", "method": {"name": "r²SCAN", "program": "dft", "known_error": "On magnetic metals in our tests, it missed measured formation enthalpies by 0.08 eV per atom and volumes by 2% on average. Its competing phases and elements may have used any of our builds. Put on one zero, their energies agreed within 0.13 meV per atom in nine of ten, but about one magnetic run in fifty ended in another state."}, "notes": ["A learned potential took the relaxation's first steps, and DFT finished it. No distortion of lower symmetry was looked for, except any that an order of spins or orbitals brings, so the crystal may be unstable against one.", "The hull is built from a list of measured and predicted phases of these elements, in the same method. Most of those were relaxed by a learned potential and then loosely by DFT, which in a few left the potential's cell as it was.", "In our tests the cohesive energies of 22 transition metals missed by 0.4 eV per atom on average, and a compound carries its elements' errors in proportion.", "The states at the Fermi level are averaged over about 0.1 eV.", "A label such as Ni1 counts that element's sites, in the structure's order.", "r²SCAN puts the magnetic metals Cr, Fe and Co too low in energy beside many of their compounds, so one that has been made can seem unstable, most of all where that element is among its competing phases. In our tests, the formation energies of CoSb, Co₂P, Zr₂Co, HfCo₂, FeGe, FeSi and Cr₃Si lay about 0.1 to 0.2 eV per atom above measured ones, but those of Pt's alloys with Cr or Fe (CrPt₃, FePt, FePt₃ and Fe₃Pt) lay about as far below.", "r²SCAN can give a metal moments that are too large, or that the real one lacks, and can choose the wrong order."], "caution": "Some of these results are doubtful; see the notes after them.", "values": {"formation_energy_eV_per_atom": -0.283, "energy_above_hull_meV_per_atom": 0, "cohesive_energy_eV_per_atom": 4.85, "band_gap_eV": 0.0, "states_at_fermi_level_per_eV_per_atom": 0.49, "unenhanced_sommerfeld_coefficient_mJ_per_K2_per_mol_of_atoms": 1.15, "density_g_per_cm3": 7.71, "volume_Å3_per_atom": 13.62, "magnetic_order": "ferromagnetic", "kind_of_order_is_decided_in_this_method": true, "net_moment_μB_per_formula_unit": 4.34, "dimensions_of_bonding": 3, "is_polar": false, "nearest_neighbours_Å": {"Fe–Ni": 2.4, "Y–Ni": 2.78}, "neighbours": {"Y": "14 Ni (2 at 2.78, 4 at 2.84 and 8 at 3.12 Å) and 4 Fe at 3.18 Å", "Fe": "8 Ni (4 at 2.40 and 4 at 2.42 Å) and 4 Y at 3.18 Å [icosahedron]", "Ni1": "2 Fe at 2.42 Å, 6 Ni (4 at 2.44 and 2 at 2.49 Å) and 4 Y at 3.12 Å [icosahedron]", "Ni2": "2 Fe at 2.40 Å, 7 Ni (4 at 2.44, 1 at 2.73 and 2 at 2.86 Å) and 3 Y (1 at 2.78 and 2 at 2.84 Å)"}, "shortest_distances_of_other_pairs_Å": {"Y–Y": 3.96, "Fe–Fe": 3.96}, "lowest_mixture_of_other_formulas": [{"formula": "Y2Ni7", "space_group": "R-3m", "share_of_atoms": 0.45, "formation_energy_eV_per_atom": -0.335, "structure_is_from": "the Materials Project"}, {"formula": "Y2FeNi9", "space_group": "Cmmm", "share_of_atoms": 0.4, "formation_energy_eV_per_atom": -0.284, "structure_is_by_analogy": true}, {"formula": "Fe8Ni", "space_group": "I4/mmm", "share_of_atoms": 0.15, "formation_energy_eV_per_atom": -0.044, "structure_is_from": "Alexandria"}], "energy_above_that_mixture_meV_per_atom": -12}, "measured": ["Measured on YFeNi4 (P6/mmm): saturation moment per atom 0.597 μB."], "structure": {"cell": {"a": 4.983, "b": 8.292, "c": 3.956}, "sites": [["Y", "2a", 0, 0, 0], ["Fe", "2c", 0.5, 0, 0.5], ["Ni", "4f", 0.25, 0.25, 0.5], ["Ni", "4i", 0, 0.3352, 0]], "relaxed_in": "r²SCAN", "before_relaxation": {"source": "a guess, made by putting other elements into another crystal's structure, and relaxing or resizing it with learned potentials", "space_group": "Cmmm", "cell": {"a": 4.983, "b": 8.278, "c": 3.953}, "sites": [["Y", "2a", 0, 0, 0], ["Fe", "2c", 0.5, 0, 0.5], ["Ni", "4f", 0.25, 0.25, 0.5], ["Ni", "4i", 0, 0.3367, 0]]}}, "notes_on_the_results": {"notes": ["The formation energy is relative to hcp Y (ferromagnetic in r²SCAN, unlike the real metal; the moments lower that metal by about 40 meV per Y atom), ferromagnetic bcc Fe and ferromagnetic fcc Ni.", "Learned potentials relaxed some other structures of this formula and put them higher, and DFT didn't calculate them, so one may still be lower. The nearest is in space group P-6m2, and is estimated to lie about 50 meV per atom higher.", "The relaxed crystal is itself among the listed phases, one built by analogy with a form of YNi₄Si."]}, "run_times": {"relaxation_and_ground_state": ["The learned potential PET-OMat, first guess at the structure, which DFT may not use (6 atoms): 9 s on 4 vCPUs (AMD EPYC).", "r²SCAN single point (6 atoms, 120 k-points, spin-polarised): 9 s on 4 vCPUs (AMD EPYC).", "r²SCAN relaxation, 3 runs (spin-polarised): from 14 s (6 atoms, 1,100 k-points, 4 steps) to 26 s (12 atoms, 252 k-points, 4 steps) on 16 vCPUs (AMD EPYC), summing to 55 s.", "r²SCAN single point, 6 runs (6 atoms): from 9 s (576 k-points, light settings) to 32 s (1,100 k-points, spin-polarised) on 4 vCPUs (AMD EPYC), summing to 1.7 min.", "r²SCAN single point, 7 runs (spin-polarised): from 9 s (12 atoms, 288 k-points, light settings) to 36 s (24 atoms, 144 k-points, light settings) on 16 vCPUs (AMD EPYC), summing to 2.0 min.", "r²SCAN single point with band energies (6 atoms, 1,100 k-points, bands at 428 k-points, spin-polarised): 17 s on 16 vCPUs (AMD EPYC).", "Together these used 59 vCPU-minutes."]}}